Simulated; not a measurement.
{"step": "SiH3CH2CHCH2* → CH2CHCH2* + SiH3*", "face": "IrSi(011)", "about": "Part of a network of reactions for the thermal atomic layer deposition of IrSi on itself. The slab was cut from the crystal at rev-vdW-DF2's lattice (a = 5.556, b = 3.295, c = 6.265 Å), and is 7.4 Å thick, with its lowest 50% of atoms held and Si outermost. In rev-vdW-DF2 it had the lowest surface energy, by only 1 to 3%, of 38 endings of 9 low-index faces that aren't polar, each in its smallest cell, at chemical potentials midway between those of the film's equilibria with its two neighbouring solids. In rev-vdW-DF2's tests of this slab with Cl, CO and an adatom, a finer k-mesh than the energies' moved an energy of adsorption by up to 0.03 eV (1.6%), and more held layers by 0.07 eV (4.1%), where the percentages are of those energies' mean size.", "method": "Plane-wave PAW DFT in our DFT code. rev-vdW-DF2 made the structures and vibrations, from starts that learned potentials proposed, and r²SCAN+rVV10, optB88-vdW and RPBE are single points on those structures. optB88-vdW is close kin to rev-vdW-DF2, so their agreement shows little, and RPBE has no dispersion, so it binds large fragments too weakly. A star marks what is adsorbed. Each fragment is alone in its cell on a clean face, where a film that grows is crowded and rough. Energies are electronic, with no zero-point energy unless they say so. The slab is Ir48Si48, with its lowest 48 atoms held, in a cell of 1.57 nm² by 25 Å, with a dipole correction. Its k-mesh is 2×2 shifted for structures and 2×2 shifted for energies, which are extrapolated from a Gaussian smearing of 0.2 eV. Each energy had a search for lower electronic states. rev-vdW-DF2's also tested for a magnet, and the other methods have spin only where it found one. Wavenumbers are with the slab held still, so by the reduced mass the stretch of a bond to one of its atoms is too low, by up to about half where that atom is much the lighter. Reactants and products are each at their lowest found, and apart, from runs that aren't among those timed here. For a metal complex that any cycle doses, a whole silane, H2, O2, O3 and N2O, that is only among the forms in which it lands from the gas. Free molecules and solids were relaxed in rev-vdW-DF2 too, in cells and meshes of their own, and each method has one cutoff for them and the slab. Atoms count as bonded within 1.22 times the sum of their covalent radii plus 0.1 Å, and hollows of different stacking aren't told apart.", "search": "The learned potential PET-MAD began 18 scans and 40 guesses with the bonds half made, and refined the lowest, which it also tried at 24 other places. Another learned potential climbed from 32 copies of the lowest tops. DFT tried 3 of the lowest paths, and a lower one may exist. Moves between sites and conformers are taken to be faster than the step. One calculator jumped between all these structures, which is the likely cause of any warning on its trajectory's energy.", "known_errors": ["Against 15 barriers of small molecules on Ru, Rh, Ir and NiAl, derived from measurements (three are those of functionals that match molecular beams, one of them RPBE), the mean absolute error was 0.41 eV (46% of the mean size) in rev-vdW-DF2, 0.50 (55%) in r²SCAN+rVV10, 0.35 (39%) in optB88-vdW and 0.16 (18%) in RPBE. On average rev-vdW-DF2 put the 7 from the gas 0.56 eV (77%) too low, the 5 splittings on the surface 0.29 eV (31%) too low and the 3 recombinations 0.28 eV (22%) too high. In rev-vdW-DF2, 29 differences between them of over 0.2 eV (0.87 on average) were 58% off, and 86% had the right sign. So rev-vdW-DF2 missed our pass mark (0.2 eV and 25%, with differences under 50% off and 85% right in sign). RPBE met it. Trends between faces are barely tested. No measured case had a halogen, a precursor or a large ligand, or was on Mo or a silicide.", "A random 162 steps were searched again on PET-MAD alone, about three times as hard and from another seed. In rev-vdW-DF2 its top was over 0.1 eV lower (about 14% of a typical barrier) in 24, and that much higher in 11. Only 10 of the lower ones were converged saddles that lead to the products, and those were at most 0.5 eV lower.", "As a test of the program alone, VASP made r²SCAN+rVV10 single points on the same structures for 1099 steps of smaller fragments without spin. Its barriers differed from our DFT code's by a mean 0.004 eV (0.6% of their mean size), and by at most 0.03."], "outcome": "The top is a saddle that was converged on DFT's forces, with a negative curvature along its mode. DFT relaxations from its two sides gave the structures before and after it. Those could stop at 0.05 eV/Å, so either may be a shelf and no true minimum.", "top_above_the_reactants_eV": {"rev-vdW-DF2": 1.28, "r²SCAN+rVV10": 1.29, "optB88-vdW": 1.41, "RPBE": 1.52, "range": "0.24 eV, 17% of their mean size (0.13 eV without RPBE)"}, "top_above_the_free_molecule_eV": {"rev-vdW-DF2": 0.06, "r²SCAN+rVV10": -0.21, "optB88-vdW": 0.23, "RPBE": 1.34, "range": "1.55 eV, 337% of their mean size (0.44 eV without RPBE)", "signs": "differ"}, "reaction_energy_eV": {"rev-vdW-DF2": -1.39, "r²SCAN+rVV10": -1.68, "optB88-vdW": -1.18, "RPBE": -1.17, "range": "0.51 eV, 38% of their mean size (0.50 eV without RPBE)", "signs": "agree"}, "rates": {"about": "By transition-state theory, at kT/h over the highest in free energy of the top and the two sides, with no tunnelling, diffusion or count of equivalent paths. Where two fragments meet, a constant is per site, and is to be multiplied by both coverages. The adsorbate's atoms vibrate harmonically on a rigid slab, with imaginary modes and those under 50 cm⁻¹ raised to that, which understates the entropy of what is loosely bound.", "°C": [200, 300, 400], "forward": {"rev-vdW-DF2_zero_point_change_to_the_top_eV": -0.09, "rev-vdW-DF2_prefactor_over_the_top_at_300_°C_per_s": "2.6e+12", "log10_rate_constant_per_s": {"rev-vdW-DF2": [-0.3, 1.9, 3.5], "r²SCAN+rVV10": [-0.4, 1.9, 3.5], "optB88-vdW": [-1.7, 0.8, 2.6], "RPBE": [-2.9, -0.2, 1.7], "range": [2.6, 2.1, 1.8], "range_without_RPBE": [1.4, 1.1, 0.9]}}, "backward": {"rev-vdW-DF2_zero_point_change_to_the_top_eV": -0.05, "rev-vdW-DF2_prefactor_over_the_top_at_300_°C_per_s": "3.5e+13", "log10_rate_constant_per_s": {"rev-vdW-DF2": [-14.4, -9.5, -6.0], "r²SCAN+rVV10": [-17.6, -12.1, -8.2], "optB88-vdW": [-13.5, -8.8, -5.4], "RPBE": [-14.7, -9.7, -6.2], "range": [4.1, 3.3, 2.8], "range_without_RPBE": [4.1, 3.3, 2.8]}}, "from_the_gas": {"about": "Of an ideal gas that is trapped at every collision, and then either leaves or takes this step, on 15 sites a nm².", "collisions_per_site_and_s_at_10_Pa": [9500.0, 8600.0, 8000.0], "log10_chance_per_collision": {"rev-vdW-DF2": [-6.2, -6.0, -5.9], "r²SCAN+rVV10": [-3.4, -3.7, -3.9], "optB88-vdW": [-8.0, -7.6, -7.2], "RPBE": [-19.8, -17.3, -15.5], "range": [16.4, 13.6, 11.6], "range_without_RPBE": [4.6, 3.9, 3.3]}}}, "in_rev-vdW-DF2": {"apart": {"SiH3CH2CHCH2*": "C to 1 Si; C to 1 Ir", "CH2CHCH2*": "C to 1 Si (×2); C to 1 Ir", "SiH3*": "Si to 2 Ir; H to 1 Ir"}, "along_the_path": {"before": {"eV_against_the_top_on_the_structures_mesh": -1.15, "parting_C6–Si9_Å": 1.88, "bonded": "C to 1 Si; C to 1 Ir"}, "top": {"eV_against_the_top_on_the_structures_mesh": 0.0, "parting_C6–Si9_Å": 2.31, "bonded": "C to 1 Si; C to 1 Ir; Si to 1 Si"}, "after": {"eV_against_the_top_on_the_structures_mesh": -1.48, "parting_C6–Si9_Å": 3.77, "bonded": "C to 1 Si; C to 1 Ir (×2); Si to 1 Si"}}, "at_the_top": {"bonds_to_the_slab_Å": {"C1–Si(s)": [1.92], "C4–Ir(s)": [2.23], "Si9–Si(s)": [2.5]}, "own_bonds_Å": {"C1–C4": 1.51, "C4–C6": 1.45, "C6–Si9": 2.31, "Si9–H10": 1.49, "Si9–H11": 1.5, "Si9–H12": 1.55}, "bader_charge_e": -0.6, "bader_charges_e": {"C1": -0.61, "C4": -0.1, "C6": -0.29, "Si9": 2.0}, "work_function_eV": {"clean": 4.95, "with_it": 4.69}, "d_band_centre_of_the_bonded_atoms_when_clean_eV": -2.14, "largest_move_of_a_slab_atom_Å": 0.22, "wavenumbers_cm-1": "498i 76 98 136 152 203 232 292 351 386 435 487 573 707 727 816 838 880 885 918 957 975 1049 1123 1170 1308 1386 1401 1794 2108 2140 2915 2926 2953 3016 3023", "structure_Å": "C1 0.00 0.00 1.94; H2 0.78 0.52 2.51; H3 -0.94 -0.03 2.50; C4 0.41 -1.35 1.41; H5 1.49 -1.40 1.18; C6 -0.20 -2.59 1.84; H7 -1.00 -2.51 2.59; H8 -0.39 -3.41 1.14; Si9 1.53 -4.00 2.43; H10 2.43 -2.91 2.91; H11 0.65 -4.59 3.49; H12 2.56 -5.15 2.32; Si(s) -0.33 0.75 0.20; Ir(s) -0.48 -1.72 -0.60; Si(s) 1.83 -4.87 0.11"}}, "notes": ["SiH3CH2CHCH2* is taken as it lands from the gas, with no full bond from its Si to the slab. A form with one may be much lower, and may be the one in which it lands on another face."], "doubts": ["Some of these results are doubtful; see the notes after them."], "notes_on_the_results": {"doubts": ["SiH3CH2CHCH2* has a pose 0.16 eV lower in rev-vdW-DF2 that counts as broken, though its Si–H distance is only 1.95 Å, so its energy depends on where a bond is taken to end.", "On PET-MAD the molecule broke as it landed in 24 of 112 tries, so it probably also has a faster way to split than this one."]}, "run_times": ["a search for a fragment's poses with the learned potential PET-MAD (108 atoms): 850 s on 16 vCPUs (AMD EPYC).", "a search for a step's saddles with the learned potential PET-MAD (108 atoms): 2,048 s on 16 vCPUs (AMD EPYC).", "rev-vdW-DF2 search for a saddle and its ends in our DFT code, with the learned potential PET-MAD choosing the steps, 2 runs (108 atoms): 673 to 748 s each on 16 vCPUs (AMD EPYC).", "rev-vdW-DF2 relaxation of a slab in our DFT code (96 atoms): 55 s on 16 vCPUs (AMD EPYC).", "rev-vdW-DF2 single point on a slab in our DFT code, with a search for lower electronic states, 3 runs (96 to 108 atoms): 29 to 658 s each on 16 vCPUs (AMD EPYC, Intel Xeon).", "r²SCAN+rVV10 single point on a slab in our DFT code, with a search for lower electronic states, 2 runs (96 to 108 atoms): 116 to 241 s each on 16 vCPUs (AMD EPYC).", "optB88-vdW single point on a slab in our DFT code, with a search for lower electronic states, 2 runs (96 to 108 atoms): 31 to 77 s each on 16 vCPUs (AMD EPYC).", "RPBE single point on a slab in our DFT code, with a search for lower electronic states, 2 runs (96 to 108 atoms): 21 to 34 s each on 16 vCPUs (AMD EPYC).", "searches for saddles and their ends with a learned potential, and not DFT (108 atoms): 9 s on one shared H100.", "rev-vdW-DF2 force constants of an adsorbate by finite differences in our DFT code, 2 runs (108 atoms): 743 to 1,353 s each on 16 vCPUs (AMD EPYC)."]}